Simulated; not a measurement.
{"fragment": "Cl", "formula": "Cl", "covered_by": "Si*, 20 in the cell, or 14.8 a nm²", "face": "Mo₃Si(110)", "about": "Part of a network of reactions for the thermal atomic layer deposition of Mo3Si on itself. The slab was cut from the crystal at rev-vdW-DF2's lattice (a = 4.891 Å), and is 6.7 Å thick, with its lowest 44% of atoms held and Si outermost. In rev-vdW-DF2 it had the lowest surface energy of 15 endings of 5 low-index faces that aren't polar, each in its smallest cell, at chemical potentials midway between those of the film's equilibria with its two neighbouring solids. In rev-vdW-DF2's tests of this slab with Cl, CO and an adatom, a finer k-mesh than the energies' moved an energy of adsorption by up to 0.008 eV (0.5%), a wider cell (where the site was the same) by 0.005 eV (0.3%), and more held layers by 0.05 eV (3.1%), where the percentages are of those energies' mean size.", "method": "Plane-wave PAW DFT in our DFT code. rev-vdW-DF2 made the structures and vibrations, from starts that learned potentials proposed, and r²SCAN+rVV10, optB88-vdW and RPBE are single points on those structures. optB88-vdW is close kin to rev-vdW-DF2, so their agreement shows little. RPBE has no dispersion, so it binds large fragments too weakly, to the slab and to each other. A star marks what is adsorbed. Energies are electronic, with no zero-point energy unless they say so. PET-MAD ran with D3 dispersion. The slab is Mo48Si24, with its lowest 32 atoms held, in a cell of 1.35 nm² by 25 Å, with a dipole correction. Its k-mesh is 2×2 shifted for structures and 3×3 shifted for energies, which are extrapolated from a Gaussian smearing of 0.2 eV. Each energy had a search for lower electronic states. rev-vdW-DF2's also tested for a magnet, and the other methods have spin only where it found one. In a bond or a structure the slab's atoms are marked (s) and the layer's (l), and z is from the slab's highest atom under the layer alone. Atoms count as bonded within 1.22 times the sum of their covalent radii plus 0.1 Å, and hollows of different stacking aren't told apart. Wavenumbers are with the slab held still, so by the reduced mass the stretch of a bond to one of its atoms is too low, by up to about half where that atom is much the lighter. The layer is held still too, so the stretch of a heavy atom's bond to one of its light atoms can be several times too low. The layer serves as the surface. Its atoms stay near their places in the lowest arrangement found in which all touch the slab, and none of the slab's moves by over about 1.8 Å. Each energy is taken against that layer alone. Whatever the equation names is added to the whole layer. Whether such a layer would form, or last at a process's temperature, isn't tested here.", "the_layer_alone_in_rev-vdW-DF2": {"copies_by_their_bonds": {"Si to 3 Mo and 2 Si": 8, "Si to 2 Mo and 1 Si": 4, "Si to 1 Mo and 1 Si": 4, "Si to 2 Mo and 2 Si": 2, "Si to 1 Mo": 2}, "contacts_of_bonding_length_between_copies": {"Si–Si": 27}}, "known_errors": ["Against 9 binding energies of H, O and small molecules on Ru, Rh and Ir, derived from measurements, the mean absolute error was 0.33 eV (29% of the mean size) in rev-vdW-DF2, 0.49 (43%) in r²SCAN+rVV10, 0.33 (29%) in optB88-vdW and 0.29 (25%) in RPBE. In rev-vdW-DF2, all of them were too strong. RPBE's error is mostly that of NH₃ and two alkanes, which it binds too weakly or not at all. In rev-vdW-DF2, 7 differences between them of over 0.2 eV (0.61 on average) were 25% off, and 100% had the right sign. So rev-vdW-DF2 missed our pass mark (0.2 eV and 25%, with differences under 50% off and 85% right in sign). Trends between faces are barely tested. No measured case had a halogen, a precursor or a large ligand, or was on Mo or a compound.", "That check is of clean faces. Among spectators only two values were checked, water's binding among O on Ru and CO's barrier to burning among O on Rh (with 0.44 of a layer, against the measured 0.5), and the mean absolute error was 0.18 eV (20% of the mean size) in rev-vdW-DF2, 0.33 (37%) in r²SCAN+rVV10, 0.18 (21%) in optB88-vdW and 0.27 (30%) in RPBE. These are too few for a pass.", "A lower arrangement may exist. A fragment that is no step's reactant has seldom had such a start.", "Of 161 random states and tops on covered faces, a search twice as long from another seed found one lower by over 0.1 eV for 29 (18%), by 1.12 eV at most, and only a higher one for 25. It found one for 1 of the 2 that had none.", "In 14 random cases with no spin in the narrower cells, VASP's r²SCAN+rVV10 gave the saddles' heights over their two ends within 0.008 eV of this program's on average (1.0% of their mean size), and 0.04 eV at worst."], "search": "The learned potential PET-MAD relaxed 32 starts. Another learned potential relaxed the lowest again, with more starts. DFT relaxed 5 of the proposed structures.", "reaction": "Cl(g) → Cl*", "its_energy_eV": {"covered": {"rev-vdW-DF2": -3.43, "r²SCAN+rVV10": -3.34, "optB88-vdW": -3.69, "RPBE": -3.03, "range": "0.66 eV, 20% of their mean size (0.35 eV without RPBE)", "signs": "agree"}, "clean": {"rev-vdW-DF2": -3.34, "r²SCAN+rVV10": -3.35, "optB88-vdW": -3.31, "RPBE": -2.87}}, "rise_from_the_clean_face_eV": {"rev-vdW-DF2": -0.08, "r²SCAN+rVV10": 0.0, "optB88-vdW": -0.38, "RPBE": -0.16, "range": "0.38 eV, 245% of their mean size (0.38 eV without RPBE)", "signs": "too near zero to tell"}, "in_rev-vdW-DF2": {"bonded": "Cl to 1 Si", "bonded_on_the_clean_face": "Cl to 1 Mo and 1 Si", "bonds_to_the_slab_Å": {"Cl1–Si(l)": [2.09]}, "bader_charge_e": -0.74, "work_function_eV": {"the_layer_alone": 4.7, "with_it": 4.87}, "structure_Å": "Cl1 0.00 0.00 4.25; Si(l) -0.52 -0.41 2.27"}, "doubts": ["Some of these results are doubtful; see the notes after them."], "notes_on_the_results": {"doubts": ["Cl* moves distant atoms of the slab or the layer by up to 1.19 Å, so its energy may include a change of the face itself."]}, "run_times": ["a search for a fragment's layers with the learned potential PET-MAD (104 atoms): 2,033 s on 16 vCPUs (AMD EPYC).", "anneals by molecular dynamics, and relaxations with a learned potential, and not DFT (92 atoms): 119 s on one shared H100.", "relaxations with a learned potential, and not DFT, 2 runs (92 to 93 atoms): 2 to 8 s each on one shared H100.", "rev-vdW-DF2 relaxation of a slab in our DFT code, 10 runs (92 to 93 atoms): 87 to 127 s each on 16 vCPUs (AMD EPYC, Intel Xeon).", "rev-vdW-DF2 single point on a slab in our DFT code, with a search for lower electronic states, 4 runs (92 to 93 atoms): 17 to 721 s each on 16 vCPUs (AMD EPYC, Intel Xeon).", "a search for a fragment's poses with the learned potential PET-MAD (93 atoms): 117 s on 16 vCPUs (AMD EPYC).", "r²SCAN+rVV10 single point on a slab in our DFT code, with a search for lower electronic states, 2 runs (92 to 93 atoms): 210 to 213 s each on 16 vCPUs (AMD EPYC, Intel Xeon).", "optB88-vdW single point on a slab in our DFT code, with a search for lower electronic states, 2 runs (92 to 93 atoms): 55 to 67 s each on 16 vCPUs (AMD EPYC).", "RPBE single point on a slab in our DFT code, with a search for lower electronic states, 2 runs (92 to 93 atoms): 50 to 129 s each on 16 vCPUs (AMD EPYC, Intel Xeon).", "rev-vdW-DF2 force constants of an adsorbate by finite differences in our DFT code (93 atoms): 102 s on 16 vCPUs (AMD EPYC)."]}